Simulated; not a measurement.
{"formula": "ScCoGa3", "space_group": "Pm-3m", "property": "Bader charges", "method": {"name": "r²SCAN, with Bader's analysis of the density", "program": "our DFT code", "known_error": "In our tests on over 100 crystals, our DFT code's and VASP's mean charges of an element differed by 0.01 e in the median, and by about 0.3 e at most, in perchlorates, where our DFT code's match a calculation with all the electrons."}, "notes": ["Sites are numbered by element in the order of the structure's list, and are given only where an element's atoms differ by 0.05 e or more.", "A Bader charge is not an oxidation state: in a salt it's usually smaller, and in an alloy it also counts how the atoms share the space.", "Our own script averages the atoms' charges, and gives any maximum of the density on a bond between two like atoms of a non-metal or metalloid to those atoms.", "Electrons between the atoms, as in an electride, count as an atom's unless the density has a maximum there.", "The remaining notes are on the crystal's structure and ground state.", "r²SCAN puts the magnetic metals Cr, Fe and Co too low in energy beside many of their compounds, so one that has been made can seem unstable, most of all where that element is among its competing phases."], "caution": "The crystal's structure or ground state is in some doubt; see the notes after the results.", "structure": {"cell": {"a": 6.088}, "sites": [["Sc", "3c", 0, 0.5, 0.5], ["Co", "3d", 0.5, 0, 0], ["Ga", "1b", 0.5, 0.5, 0.5], ["Ga", "8g", 0.2149, 0.2149, 0.2149]], "relaxed_in": "r²SCAN", "starting_structure": "a calculated one, made by putting other elements into a structure from the Materials Project or the Crystallography Open Database and relaxing it with the learned potential PET-OMat"}, "values": {"mean_charges_e": {"Sc": 1.46, "Co": -0.53, "Ga": -0.31}, "charges_of_unlike_sites_e": {"Ga1": -0.58, "Ga2": -0.28}, "mean_basin_volumes_Å3": {"Sc": 10.8, "Co": 14.1, "Ga": 16.7}}, "ground_state": {"method": "r²SCAN", "program": "our DFT code", "energy_above_hull_meV_per_atom": 19, "magnetic_order": "ferrimagnetic"}, "notes_on_the_results": {"notes": ["The remaining notes are on the crystal's structure and ground state.", "DFT often gives a metal weak moments that the real one lacks, so this one's may not be real.", "In its magnetic order, a distortion strains the crystal by up to 0.4%, which is averaged out in the structure that is given."]}, "run_times": {"this_property": ["Our DFT code, r²SCAN single point with Bader charges (15 atoms, 392 k-points, spin-polarised): 47 s on 16 vCPUs (AMD EPYC)."]}}